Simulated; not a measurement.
{"formula": "PbCuAsS3", "space_group": "Pmn2_1", "property": "relaxed structure and ground state", "method": {"name": "AM05", "program": "VASP 6.6.1", "in_general": "The crystal is relaxed with density functional theory in VASP, a plane-wave PAW code, using AM05, a GGA functional, with spin. DFT starts from a learned potential's guess (PET-MAD or PET-OMat) where that lies near the starting structure, and from the starting structure too where the guess goes far. A few collinear magnetic orders are tried wherever a moment survives, and the relaxation keeps the starting symmetry unless such an order lowers it. All this is at 0 K, for perfectly ordered crystals, without zero-point energy, spin–orbit coupling, a Hubbard U or long-range dispersion forces. VASP gives the energies, forces and stresses, and our own optimiser moves the atoms and the cell, with the stress corrected for the finite cutoff.", "caveats": ["Spin–orbit coupling, which is left out, may narrow or close this gap. In our tests on 186 insulators with lead, pooled over methods from PBE and r²SCAN to hybrids and G₀W₀, it took 0.3 eV off the gap in the median, and up to 1.4."]}, "structure": {"cell": {"a": 7.593, "b": 8.035, "c": 8.839}, "sites": [["Pb", "2a", 0, 0.0531, 0], ["Pb", "2a", 0, 0.4204, 0.3094], ["Cu", "4b", 0.2396, 0.2227, 0.7344], ["As", "2a", 0, 0.0011, 0.4678], ["As", "2a", 0, 0.5654, 0.8851], ["S", "2a", 0, 0.25, 0.5886], ["S", "2a", 0, 0.7182, 0.1063], ["S", "4b", 0.2247, 0.0531, 0.3032], ["S", "4b", 0.2282, 0.3917, 0.9436]], "relaxed_in": "AM05", "starting_structure": "a measured one from the Crystallography Open Database", "before_relaxation": {"space_group": "Pmn2_1", "cell": {"a": 7.634, "b": 8.076, "c": 8.737}, "sites": [["Pb", "2a", 0, 0.0537, 0], ["Pb", "2a", 0, 0.421, 0.3134], ["Cu", "4b", 0.2411, 0.2257, 0.7348], ["As", "2a", 0, 0.0041, 0.4646], ["As", "2a", 0, 0.5632, 0.8809], ["S", "2a", 0, 0.2515, 0.5863], ["S", "2a", 0, 0.722, 0.0997], ["S", "4b", 0.2247, 0.0587, 0.3013], ["S", "4b", 0.2294, 0.3958, 0.9507]]}}, "values": {"volume_Å3_per_atom": 22.47, "density_g_per_cm3": 5.44, "band_gap_eV": 0.82, "least_direct_gap_eV": 0.82, "magnetic_order": "none"}, "measured": ["Measured at an unlisted temperature: a = 7.634 Å, b = 8.076 Å and c = 8.737 Å (Edenharter et al., Zeitschrift für Kristallographie 131, 397, 1970; COD 9008199). The relaxed volume is 0.1% larger. In the measured cell, the relaxed fractional coordinates put every atom within 0.08 Å of its measured place."], "notes_on_the_results": {"notes": ["Relaxed PbCuAsS₃: space group Pmn2_1, 24 atoms in the primitive cell, 22.47 Å³ per atom, 5.44 g/cm³", "Neighbours: Pb1 has 7 S (3 at 2.85, 2 at 3.18 and 2 at 3.26 Å) and 2 Cu at 3.27 Å. Pb2 has 6 S (3 at 2.82, 1 at 2.99 and 2 at 3.41 Å) [2 more S at 3.68 Å]. Cu has 4 S at 2.24 to 2.33 Å and 1 Pb at 3.27 Å [CuS₄ tetrahedron, angles 103 to 113°]. As1 and As2 have 3 S at 2.27 to 2.31 Å [AsS₃ trigonal pyramid]. S1 has 2 Cu at 2.24 Å, 1 As at 2.27 Å and 1 Pb at 2.82 Å. S2 has 1 As at 2.31 Å, 2 Cu at 2.33 Å and 2 Pb at 2.85 and 2.99 Å. S3 has 1 As at 2.28 Å, 1 Cu at 2.31 Å (As–S–Cu 95°) and 3 Pb (1 at 2.85, 1 at 3.18 and 1 at 3.41 Å). S4 has 1 As at 2.28 Å, 1 Cu at 2.30 Å (As–S–Cu 102°) and 2 Pb at 2.82 and 3.26 Å. The shortest Cu–Cu distance is 3.64 Å and Pb–As 3.65 Å.", "Elemental S couldn't be calculated in AM05, so there is no formation energy.", "Magnetism: no moments survive from a start with parallel spins.", "Band gap (AM05): 0.82 eV, direct, at Γ. Spin–orbit coupling, which is left out, may narrow or close this gap. In our tests on 186 insulators with lead, pooled over methods from PBE and r²SCAN to hybrids and G₀W₀, it took 0.3 eV off the gap in the median, and up to 1.4."]}, "run_times": {"this_calculation": ["The learned potential PET-MAD, first guess at the structure, which DFT may not use (24 atoms): 19 s on 4 vCPUs (AMD EPYC).", "VASP, AM05 single point, 3 runs (24 atoms): from 1.9 min (36 k-points) to 2.9 min (64 k-points) on 32 vCPUs (AMD EPYC), summing to 7.0 min.", "The learned potential PET-OMat, finite-difference Hessian to precondition DFT's relaxation (24 atoms): 20 s on 4 vCPUs (Intel Xeon).", "VASP, AM05 relaxation (24 atoms, 3×3×3 k-mesh, 4 steps): 4.2 min on 32 vCPUs (AMD EPYC).", "VASP, AM05 single point with band energies (24 atoms, 36 k-points, bands at 87 k-points): 7.0 min on 32 vCPUs (AMD EPYC).", "Together these used 9.8 vCPU-hours."]}}